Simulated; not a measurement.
{"formula": "Cu2In2Se3S", "space_group": "C2", "property": "point defect", "of": {"defect": "In on Cu's site"}, "method": {"name": "r²SCAN supercell at one k-point, searched from several starting structures in PBEsol, corrected for its size, and set against HSE06's band edges", "program": "VASP 6.6.1, with our DFT code for the band edges and the permittivity, and pydefect 0.10.1 for the correction", "known_error": "This sort of defect wasn't checked systematically, but donors' levels deeper than 0.1 eV were 0.4 eV from measured ones on average, and anion vacancies' 0.6 eV; formation energies were 0.5 eV off for Schottky and Frenkel pairs, nearly all in halides, and a like calculation of neutral oxygen vacancies was 0.8 eV off."}, "notes": ["Charges from +2 to 0 were calculated, in a supercell of 48 atoms whose images lie 10.7 Å apart. There, at one mean-value k-point, away from Γ, VASP relaxed 13 defect structures with PBEsol, and then, with r²SCAN, the best at each charge that the defect held. A relaxation stops, often at its first step in the second functional, once it is predicted to gain under 4 meV more in the first or 8 meV in the second, and that gain is counted. One that runs out of steps may have up to 50 meV left. The size correction (after Kumagai and Oba) uses a static permittivity of 12.3 to 13.2 by axis, from our DFT code's perturbation theory with r²SCAN. That functional gives this crystal a direct gap of only 0.15 eV, so the permittivity is a rough one, from a coarse k-mesh that avoids the points of high symmetry.", "The remaining notes are on the crystal's structure and ground state.", "r²SCAN puts Cu's and Ag's filled d levels too high, so such a compound's gap is typically 0.6 to 1.1 eV too narrow, and can close."], "caution": "Some of these results are doubtful; see the notes after them.", "structure": {"cell": {"a": 12.878, "b": 5.727, "c": 5.736, "beta": 116.42}, "sites": [["Cu", "4c", 0.118, 0, 0.8516], ["In", "4c", 0.1237, 0.4808, 0.3776], ["Se", "2a", 0, 0.7674, 0], ["Se", "4c", 0.2502, 0.2362, 0.2175], ["S", "2b", 0, 0.215, 0.5]], "relaxed_in": "r²SCAN", "starting_structure": "a calculated one, made by putting other elements into a structure from the Materials Project or the Crystallography Open Database and relaxing it with the learned potential PET-OMat"}, "values": {"host_band_gap_eV": 0.88, "stable_charges": [2, 1, 0], "further_charges_may_be_stable": true, "transition_levels": [{"charges": "+2/+1", "above_valence_band_eV": 0.85, "below_conduction_band_eV": 0.03, "kind": "shallow donor"}, {"charges": "+1/0", "above_valence_band_eV": 0.87, "below_conduction_band_eV": 0.01, "kind": "shallow donor"}], "formation_energy_with_fermi_level_at_valence_band_top_eV": {"+2": -0.51, "+1": 0.34, "0": 1.22}, "formation_energy_with_fermi_level_in_mid_gap_eV": 0.37, "growth_for_these_energies": {"favours_the_defect": "most", "chemical_potentials_from_elements_at_0_K_eV": {"In": -0.49, "Cu": 0.0}, "in_equilibrium_with": ["solid CuInSe₂ from the Materials Project", "solid InSe from the Materials Project"]}, "opposite_growth": {"chemical_potentials_from_elements_at_0_K_eV": {"In": -1.27, "Cu": 0.0}, "in_equilibrium_with": ["solid CuInS₂ from the Materials Project", "solid Cu₂InS₃ from Alexandria"], "adds_to_formation_energy_eV": 0.78}}, "ground_state": {"method": "r²SCAN", "program": "our DFT code", "energy_above_hull_meV_per_atom": 2, "magnetic_order": "none"}, "notes_on_the_results": {"notes": ["Aligned by the mean electrostatic potential, HSE06's valence-band top lies 0.60 eV below r²SCAN's, and its conduction-band bottom 0.13 eV above r²SCAN's, whose gap is 0.15 eV with the supercell's settings. Unless it is said below, a deep level stays put while those edges move, so its depth changes by that edge's shift.", "The level (+2/+1) is shallow: no deeper state of its electron was found by a search that began in PBEsol, and a hydrogen-like model with a calculated band mass of 0.084 free-electron masses binds it by roughly 0.028 eV. The level (+1/0) is shallow: no deeper state of its electron was found by a search that began in PBEsol, and a hydrogen-like model with a calculated band mass of 0.084 free-electron masses binds it by under 0.01 eV.", "At a charge of +2, it has 1 S at 2.51 Å and 3 Se at 2.61 Å, where Cu had 1 S at 2.27 Å and 3 Se at 2.44 Å.", "At a charge of 0 it or the atoms near it can rearrange, but the best such structure that was found misses being stable by 0.59 eV where it comes nearest: it has 1 S at 2.63 Å, 2 Se at 2.81 Å, 1 Cu at 3.03 Å and 2 In at 3.15 Å, where Cu had 1 S at 2.27 Å and 3 Se at 2.44 Å (of which 1 Se is now 3.43 Å away), and lies 1.2 Å off the site.", "These energies put the crystal 2 meV per atom above its competing phases of other formulas, which is within the functional's error, so it is taken as level with them, which narrows the chemical potentials' range or fixes them.", "No run was made at a negative charge, since the search stops where PBEsol shows no level of the defect's own for more electrons, so such a state isn't ruled out.", "With the Fermi level less than 0.26 eV above the valence-band top its energy is below zero, so it would form until it had pushed the Fermi level back.", "With so narrow a gap in r²SCAN the bands are far from parabolic, so the band mass is rough, and so is a shallow level's depth. Only the nearest neighbours are listed, so longer bonds may be left out."]}, "run_times": {"this_property": ["Our DFT code, r²SCAN single point (8 atoms, 48 k-points): 13 s on 4 vCPUs (AMD EPYC).", "Our DFT code, HSE06 single point, 2 runs (8 atoms, 75 k-points): 71 s to 1.7 min each on 16 vCPUs (AMD EPYC).", "Our DFT code, HSE06 single point with band energies (8 atoms, 75 k-points, bands at 5 k-points): 98 s on 16 vCPUs (AMD EPYC).", "Our DFT code, r²SCAN single point with band energies (8 atoms, 5×5×5 k-mesh, bands at 4 k-points): 17 s on 4 vCPUs (AMD EPYC).", "Our DFT code, r²SCAN DFPT permittivity and Born charges with their ground state (8 atoms, 50 k-points): 2.9 min on 16 vCPUs (AMD EPYC).", "Our DFT code, r²SCAN DFPT Γ-point phonons with their ground state (8 atoms, 50 k-points): 15 min on 16 vCPUs (AMD EPYC).", "pydefect, finite-size charge corrections, 9 runs: 2 to 5 s each on 4 vCPUs, summing to 23 s.", "Its runs, timed or not, include those on the perfect crystal, and any on an element, but not those behind its hull of competing phases."]}}